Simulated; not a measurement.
{"formula": "La2MgO4", "space_group": "I4/mmm", "property": "surface energy and band edges", "of": {"face": "(0 0 1)", "termination": "O, with La at 0.51 Å beneath it as cut"}, "method": {"name": "r²SCAN on a slab, with HSE06 for the band edges that are marked so", "program": "dft", "known_error": "In our tests on ten faces, ionisation energies were on average 0.4 eV off in HSE06 and 0.8 in r²SCAN, and up to 1.1 and 1.7 too low (MgO), and seven faces' affinities 0.3 and 0.4 eV off on average, and up to 0.9 and 1.2; the surface energy is untested."}, "notes": ["The cut breaks 13.2 La–O (2.33 Å) bonds per nm², for the two new faces together.", "The slab is bare and stoichiometric. A learned potential (PET-OMat) chose its cut and starting positions, from which r²SCAN relaxed it, with its middle held. A reconstruction may have been missed.", "The remaining notes are on the crystal's structure and ground state.", "The gap in r²SCAN is typically 20 to 30% too narrow, by our tests."], "caution": "The crystal's structure or ground state is in some doubt; see the notes after the results.", "values": {"surface_energy_J_per_m2": 1.21, "ionisation_energy_eV": 4.83, "electron_affinity_eV": 1.96, "ionisation_energy_hse06_eV": 5.45, "electron_affinity_hse06_eV": 1.63, "gap_at_face_eV": 2.87, "tensile_surface_stress_averaged_over_directions_N_per_m": 1.9, "outer_atoms_move_out_from_slab_middle_A": {"O": -0.01}}, "structure": {"cell": {"a": 3.892, "c": 12.539}, "sites": [["La", "4e", 0, 0, 0.363], ["Mg", "2a", 0, 0, 0], ["O", "4c", 0, 0.5, 0], ["O", "4e", 0, 0, 0.1773]], "relaxed_in": "r²SCAN", "starting_structure": "a calculated one from the Alexandria database", "slab": {"atoms": 28, "thickness_A": 25.1, "surface_cell": {"a": 3.89, "b": 3.89, "gamma": 90.0}}}, "ground_state": {"method": "r²SCAN", "program": "dft", "energy_above_hull_meV_per_atom": 42, "magnetic_order": "none"}, "notes_on_the_results": {"notes": ["The remaining notes are on the crystal's structure and ground state.", "Another structure of this formula, one from the Materials Project in space group Cmce, lies 7 meV per atom below the crystal."]}, "run_times": {"this_property": ["The learned potential PET-OMat, first guess at the structure, which DFT may not use (7 atoms): 10 s on 4 vCPUs (AMD EPYC).", "The learned potential PET-OMat, screening and relaxations of candidate slabs, 3 runs (at most 128 atoms): from 87 s (1 face) to 8.9 min (13 faces) on 16 vCPUs (AMD EPYC), summing to 12 min.", "r²SCAN single point, 8 runs (cell with vacuum): from 13 s (56 atoms, 4 k-points) to 50 s (84 atoms, 12 k-points) on 16 vCPUs (AMD EPYC), summing to 3.5 min.", "r²SCAN single point, 9 runs: from 7 s (7 atoms, 144 k-points) to 38 s (28 atoms, 18 k-points, cell with vacuum) on 4 vCPUs (AMD EPYC), summing to 3.0 min.", "r²SCAN relaxation in a fixed cell, 8 runs (cell with vacuum): from 14 s (28 atoms, 25 k-points, 2 steps) to 76 s (84 atoms, 6 k-points, 9 steps) on 16 vCPUs (AMD EPYC), summing to 4.9 min.", "r²SCAN single point with band energies, 4 runs (cell with vacuum): from 34 s (28 atoms, 36 k-points, bands at 34 k-points) to 1.8 min (84 atoms, 12 k-points, bands at 21 k-points) on 16 vCPUs (AMD EPYC), summing to 4.9 min.", "r²SCAN single point with band energies, 2 runs (7 atoms, bands at 1 k-point): 6 s (147 k-points) and 6 s (72 k-points) on 4 vCPUs (AMD EPYC).", "HSE06 single point with band energies (7 atoms, 147 k-points, bands at 3 k-points): 11 s on 16 vCPUs (AMD EPYC).", "HSE06 single point, 4 runs (cell with vacuum): from 35 s (21 atoms, 16 k-points) to 91 s (56 atoms, 4 k-points) on 16 vCPUs (AMD EPYC), summing to 4.0 min.", "Together these used 8.2 vCPU-hours.", "These runs were for 4 cuts of its faces together."]}}